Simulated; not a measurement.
{"formula": "Ba5Sm8Mn4O21", "space_group": "I4/m", "property": "magnetic ground state among collinear orders", "method": {"name": "r²SCAN+U (U = 1.7 eV on Mn)", "program": "our DFT code", "known_error": "On oxides and halides with a U in our tests, it told rightly whether a magnet has a net moment or is an antiferromagnet in 158 of 184, missed measured ordered moments by 0.3 μB on average, and gave an order to 10 of 11 that really have none. Its competing phases and elements may have used any of our builds. Put on one zero, their energies agreed within 0.13 meV per atom in nine of ten, but about one magnetic run in fifty ended in another state."}, "notes": ["The moments are spins alone, and a site's is that within a sphere whose radius is about 0.4 of its atom's shortest bond.", "A label such as O2 counts that element's sites, in the structure's order.", "Sm is calculated as trivalent, with its 4f electrons held in the core, so their moment and levels are left out. Its PAW file is pslibrary's, regenerated with an added f projector that was set by agreement with VASP.", "Sm's empty 4f level may really lie below the conduction band, and narrow the gap.", "In our tests on oxides of divalent Mn or Ni, the gap in r²SCAN with a U was mostly too narrow, by up to 1.8 eV."], "caution": "Some of these results are doubtful; see the notes after them.", "structure": {"cell": {"a": 14.111, "c": 5.843}, "sites": [["Ba", "2a", 0, 0, 0], ["Ba", "8h", 0.1371, 0.4676, 0], ["Sm", "8h", 0.1687, 0.7529, 0], ["Sm", "8h", 0.3569, 0.5886, 0], ["Mn", "8h", 0.0402, 0.2514, 0], ["O", "2b", 0, 0, 0.5], ["O", "8h", 0.0341, 0.6245, 0], ["O", "16i", 0.047, 0.8213, 0.2487], ["O", "16i", 0.1477, 0.2594, 0.247]], "relaxed_in": "r²SCAN+U (U = 1.7 eV on Mn)", "starting_structure": "a measured one from the Crystallography Open Database"}, "values": {"magnetic_order_without_4f_moments": "antiferromagnetic", "kind_of_order_is_decided_in_this_method": true, "net_moment_without_4f_moments_μB_per_formula_unit": 0.0, "site_moments_without_4f_moments_μB": {"Mn": [3.98, -3.98], "O2": [0.06, -0.06], "O3": [0.04, -0.04], "O4": [0.04, -0.04]}, "list_of_orders": [{"order": "the ground state's order (spins opposed in all of the Mn–Mn pairs at 5.08 Å, half at 5.81 Å, all at 5.84 Å and half at 6.60 Å)", "energy_meV_per_magnetic_atom": -4.1}, {"order": "spins opposed in all of the Mn–Mn pairs at 5.08 Å, all at 5.81 Å, none at 5.84 Å and none at 6.60 Å", "energy_meV_per_magnetic_atom": -3.5}, {"order": "spins opposed in all of the Mn–Mn pairs at 5.08 Å, none at 5.81 Å, none at 5.84 Å and all at 6.60 Å", "energy_meV_per_magnetic_atom": -3.4}, {"order": "spins opposed in half of the Mn–Mn pairs at 5.08 Å, half at 5.81 Å, none at 5.84 Å and all at 6.60 Å", "energy_meV_per_magnetic_atom": -2.9}, {"order": "parallel spins", "energy_meV_per_magnetic_atom": 0}]}, "ground_state": {"method": "r²SCAN+U", "program": "our DFT code", "energy_above_hull_meV_per_atom": 0}, "notes_on_the_results": {"notes": ["By their coarse meshes of k-points, the list's energies can be several meV off.", "Spins are opposed in all of the Mn–Mn pairs at 5.08 Å and in half at 5.81 Å. The spins form alternating (101) layers, 1.4 to 2.7 Å apart.", "This is the lowest state found from ten collinear starts. The list's distances and energies, per Mn, are from rougher runs with fewer k-points, on the structure relaxed from parallel spins. With the full k-points, and relaxed only where that promised a gain, this state lies 4.1 meV per Mn below parallel spins. Relaxing this order promised next to no gain, so its structure is the one to which the parallel start relaxed. The list leaves out further states, from −2.3 up."]}}